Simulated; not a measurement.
{"formula": "Cs2IrF6", "space_group": "P-3m1", "property": "lattice thermal conductivity", "of": {"temperature_K": 300}, "method": {"name": "the phonons' Boltzmann equation with three-phonon, four-phonon and isotope scattering but none by spins, and wave-like tunnelling between branches, on forces from r²SCAN", "program": "The DFT code, phono3py 4.13 and FourPhonon 1.3, with our own scripts for the force constants", "known_error": "Our test against measurement left out runs that failed such a check."}, "notes": ["The forces are those of the antiferromagnetic state that was calculated, at 0 K. Heat that the spins carry is left out, and so is their scattering of phonons. That scattering would lower the lattice's part, above all where the spins are disordered. In our test at 300 K, MnF₂, MnO and MnTe, and NiO and Fe₂O₃ with a U, came out at 0.7 to 1.4 times their measured conductivities, but Cr₂O₃ at 3.4 times.", "Wavevectors q are in the reciprocal axes of the conventional cell.", "The values leave out spin–orbit coupling.", "The remaining notes are on the crystal's structure and ground state.", "With spin–orbit coupling a gap in r²SCAN is usually too narrow, so it needn't be nearer the real one than the gap without.", "The magnetic orders were compared without spin–orbit coupling, which is strong on Ir, and can change which is lowest.", "r²SCAN can choose the wrong magnetic order, or give one to a crystal that really has none."], "caution": "Some of these results are doubtful; see the notes after them.", "values": {"conductivity_W_per_m_K": null}, "structure": {"cell": {"a": 6.237, "c": 4.991}, "sites": [["Cs", "2d", "1/3", "2/3", 0.2925], ["Ir", "1a", 0, 0, 0], ["F", "6i", 0.1504, 0.8496, 0.7835]], "relaxed_in": "r²SCAN", "starting_structure": "a measured one from the Crystallography Open Database"}, "ground_state": {"method": "r²SCAN", "program": "dft", "energy_above_hull_meV_per_atom": 0, "magnetic_order": "antiferromagnetic", "kind_of_order_is_decided_in_this_method": false}, "notes_on_the_results": {"notes": ["The conductivity isn't settled, since the fitted force constants miss the harmonic forces by 6.0%, where the limit is 5%. That is a failure of the fit, which in a magnet or a metal can come of the electrons changing their state as the atoms move.", "The fitted force constants miss the cubic forces by 33.8%, where the limit is 25%. That is a failure of the fit, which in a magnet or a metal can come of the electrons changing their state as the atoms move. The solution itself came to 1.03 W/(m K), as a mean over directions. That and the figures below may be far off, and count as no values. The force constants were fitted to the forces in 52 randomly displaced supercells, with Born charges found by perturbation theory with PBEsol+U, on the crystal as relaxed in that, with a U of 2.5 eV on Ir.", "By direction, the solution came to 1.19 W/(m K) in the plane of a and b, and 0.70 along c.", "The heat capacity is 1.96 MJ/(m³ K). In displacements as large as classical thermal motion's, the cubic forces are 21% of the harmonic ones. The strongest bonds set that figure, which says little of a loosely held atom. Over all the modes, most of which carry little heat, the phonons' widths are on average 4.6% of their frequencies, and would be 2.7% without four-phonon scattering. Four-phonon collisions make 16% of the scattering of those that carry the heat.", "Half of the heat is carried by phonons below 40 cm⁻¹, and nine tenths below 81, in a spectrum that reaches 580 and whose widest gap runs from 277 to 377. Half is carried by free paths of over 7.2 nm, in modes that hold 2.3% of the heat capacity. Half is carried by phonons that are faster than 1.4 km/s, and half by those that live longer than 5.0 ps. These medians follow whichever modes still carry the heat, so more scattering can raise them.", "By frequency, in steps of 50 cm⁻¹ from zero, the shares of the heat are 67, 25, 0, 0, 2 and 1%, with 5% above 300. By branch, counted from the lowest at each wavevector, the first 6 carry 15, 26, 29, 2, 7 and 7%, and the other 21 together 14%.", "These are the 8 modes with the largest shares of the heat on this mesh of 1,053 wavevectors, each with its number of equivalent wavevectors, its frequency, speed and lifetime, and their joint share: branch 3 at q = (1/9, 0, 0), ×6, 21 cm⁻¹, 3.0 km/s, 19 ps, 5.2%; branch 2 at q = (1/9, 0, 0), ×6, 11 cm⁻¹, 1.6 km/s, 29 ps, 2.5%; branch 3 at q = (0, 1/9, 1/13), ×6, 25 cm⁻¹, 2.9 km/s, 12 ps, 2.4%; branch 3 at q = (1/9, 1/9, 1/13), ×12, 36 cm⁻¹, 2.5 km/s, 8.1 ps, 2.1%; branch 3 at q = (1/9, 0, 1/13), ×6, 23 cm⁻¹, 2.5 km/s, 12 ps, 1.9%; branch 3 at q = (1/9, 1/9, 0), ×6, 34 cm⁻¹, 2.6 km/s, 12 ps, 1.8%; branch 3 at q = (2/9, 0, 0), ×6, 40 cm⁻¹, 2.6 km/s, 9.9 ps, 1.4%; branch 2 at q = (1/9, 0, 1/13), ×6, 15 cm⁻¹, 1.7 km/s, 18 ps, 1.3%. The modes nearest Γ also stand for the longer waves that the mesh misses, so their shares, and those of the lowest frequencies, depend on the mesh. The four-phonon rates are sampled at random, so the lifetime and share of a mode that is scattered mostly that way can be far off.", "It would be 38% higher without four-phonon scattering, the same with one isotope of each element, and 1% lower by relaxation times, which treat every collision as resisting the flow. The rise without four-phonon scattering is more than those collisions' share suggests, partly since it rests on modes with little other scattering, which are sampled coarsely. Tunnelling between modes gives 13% of it, or 0.14 W/(m K), which is left out of the shares of the heat above. Our own correction for the longest sound waves, which phono3py's mesh samples poorly, gives 8% of the conductivity. In grains of 100 nm, whose walls scatter every phonon, it is 0.92 W/(m K), or 89% as much. That includes 0.14 W/(m K) of tunnelling, which was calculated again with the walls' scattering added to the modes' widths. Of the heat in those grains, tunnelling aside, half is carried below 41 cm⁻¹ and nine tenths below 91, and the lowest three branches carry 66%. With tunnelling, the conductivity within such a grain is 1.06 W/(m K) along a, 1.06 along b and 0.64 along c. Tunnelling isn't calculated again for the mean values without four-phonon scattering and with one isotope of each element, but is held at 0.14 W/(m K).", "By the fitted force constants, the lowest optical mode at Γ is 58 cm⁻¹, moving the atoms mostly along c, with 100% of its kinetic energy on Cs; and the lowest mode of the waves that double the cell, at A, is 39 cm⁻¹, moving the atoms mostly perpendicular to c, with 39% of its kinetic energy on Ir, 37% on Cs and 24% on F. Under 40 cm⁻¹ the fit can be off by tens of cm⁻¹, and can hide a weak instability. A mode can be low because its atoms are heavy, so these shares needn't show which atom is held most loosely.", "At 300 K its phonons are strongly damped. Heat then also shifts their frequencies, which is left out, and can change the value by a third or more.", "A separate calculation of its harmonic spectrum, by frozen waves, found no imaginary mode at its own wavevectors.", "The remaining notes are on the crystal's structure and ground state.", "The magnetic order is undecided, since the lowest states are too close to rank with confidence.", "The gap depends on the order: in r²SCAN and on the same k-points, another state, with a net moment of 1.0 μB per formula unit, has a gap that is 0.06 eV narrower.", "Without a U, the gap in r²SCAN of a compound with moments on an open d shell can be several times too narrow.", "Spin–orbit coupling takes the ground state's largest spin moment from 0.52 to 0.29 μB."]}, "run_times": {"this_property": ["Drawing of randomly displaced supercells: 1 s on 4 vCPUs (AMD EPYC).", "r²SCAN single point, 56 runs (spin-polarised): from 37 s (54 atoms, 2×2×2 k-mesh) to 3.8 min (90 atoms, 12 k-points) on 16 vCPUs, summing to 81 min.", "PBEsol+U single point, 5 runs (18 atoms, spin-polarised): from 10 s (36 k-points) to 27 s (144 k-points) on 4 vCPUs (AMD EPYC), summing to 68 s.", "PBEsol+U search for the lowest filling of the orbitals, 2 runs (18 atoms, 9 k-points, spin-polarised, light settings): 4 to 29 s each on 4 vCPUs (AMD EPYC).", "PBEsol+U relaxation (18 atoms, 36 k-points, spin-polarised, 5 steps): 11 s on 16 vCPUs (AMD EPYC).", "PBEsol+U single point with band energies, 2 runs (18 atoms, 144 k-points, spin-polarised): 13 s (bands at 46 k-points) and 13 s (bands at 41 k-points) on 16 vCPUs (AMD EPYC).", "PBEsol+U DFPT permittivity and Born charges with their ground state (18 atoms, 75 k-points, further k-points of its own for the field's response, spin-polarised): 35 s on 16 vCPUs (AMD EPYC).", "phono3py and FourPhonon, phonon Boltzmann transport with three-phonon scattering and randomly sampled four-phonon processes, after a fit of force constants to given forces (9 atoms, 1,053 three-phonon q-points): 3.8 min on 16 vCPUs (AMD EPYC).", "Together these used 23 vCPU-hours."]}}